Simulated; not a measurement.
{"formula": "Mn2VSe6", "space_group": "C2/m", "property": "lattice thermal conductivity", "of": {"temperature_K": 300}, "method": {"name": "the phonons' Boltzmann equation with three-phonon, four-phonon and isotope scattering but none by electrons or spins, and wave-like tunnelling between branches, on forces from r²SCAN+rVV10", "program": "The DFT code, phono3py 4.13 and FourPhonon 1.3, with our own scripts for the force constants", "known_error": "In our test on six metals, against the lattice's part in published calculations that have the electrons' scattering, three came within 15% and three were about 2 to 4 times too high, and four carbides and nitrides that we checked for their high values were 4 to 9 times too high."}, "notes": ["The crystal is taken as perfectly ordered, and any mixing of its elements on one kind of site, as in a solid solution, would usually lower the conductivity, and greatly if their masses differ widely.", "The conductivity is a mean over directions, for the perfect lattice as it is at 0 K, whether or not that survives to this temperature.", "The force constants were fitted to the forces in 158 randomly displaced supercells, without the long-range forces of Born charges, which need a gap.", "Across weak bonds the value is the least sure: in three layered crystals, other random supercells moved it by 11 to 24%, and the ratio of the best direction to the worst by up to 37%.", "The forces are those of the ferromagnetic state that was calculated, at 0 K. Heat that the spins carry is left out, and so is their scattering of phonons. That scattering would lower the lattice's part, above all where the spins are disordered.", "The strongest bonds set the cubic forces' share, which says little of a loosely held atom.", "The carriers' medians are weighted by the heat that each mode carries, and that of the free path needn't be the product of the other two. These medians follow whichever modes still carry the heat, so more scattering can raise them.", "The carriers' speed along a direction is only its part that way, and the figures that name no direction are of the mean.", "Branches are counted from the lowest at each wavevector.", "The phonons' mesh has 918 wavevectors, and a listed mode's share of the heat is that of all its equivalent wavevectors together. The modes nearest Γ also stand for the longer waves that the mesh misses, so their shares, and those of the lowest frequencies, depend on the mesh.", "Tunnelling between branches is in the conductivity, and is left out of the shares of the heat and of the medians.", "An element's sites are numbered in the order in which the structure lists them.", "The heat capacity and the diffusivity too are the vibrations' alone.", "The supercells' electrons are smeared by 0.2 eV, which weakens any anomaly that comes from the Fermi surface.", "Wavevectors q are in the reciprocal axes of the conventional cell.", "The remaining notes are on the crystal's structure and ground state.", "Without a U, r²SCAN+rVV10 can turn an insulating sulfide or selenide with moments into a metal, as r²SCAN did GaV₄S₈ in our tests, though most such metals had no gap in HSE06 either.", "r²SCAN+rVV10 can give a metal moments that are too large, or that the real one lacks, and can choose the wrong order."], "caution": "Some of these results are doubtful; see the notes after them.", "structure": {"cell": {"a": 15.68, "b": 3.463, "c": 7.365, "beta": 105.65}, "sites": [["Mn", "4i", 0.3333, 0, 0.6673], ["V", "2a", 0, 0, 0], ["Se", "4i", 0.167, 0, 0.094], ["Se", "4i", 0.1689, 0, 0.5731], ["Se", "4i", 0.4974, 0, 0.752]], "relaxed_in": "r²SCAN+rVV10", "starting_structure": "a calculated one from the Alexandria database"}, "values": {"conductivity_W_per_m_K": 5.4, "conductivity_by_axis_W_per_m_K": {"a": 3.4, "b": 8.4, "c": 2.9}, "principal_conductivities_W_per_m_K": [1.1, 6.6, 8.4], "isotopically_pure_conductivity_W_per_m_K": 5.4, "conductivity_in_100_nm_grains_W_per_m_K": 3.6, "conductivity_by_axis_within_one_100_nm_grain_W_per_m_K": {"a": 2.1, "b": 6.1, "c": 1.8}, "frequency_below_which_heat_is_carried_in_100_nm_grains_cm-1": {"50%": 53, "90%": 104}, "percent_of_heat_by_the_lowest_three_branches_in_100_nm_grains": 66, "lattice_thermal_diffusivity_mm2_per_s": 2.9, "isochoric_heat_capacity_MJ_per_m3_K": 1.83, "heat_carriers": {"median_free_path_nm": 37, "median_speed_km_per_s": 2.2, "median_lifetime_ps": 15, "percent_of_heat_capacity_that_carries_half_the_heat": 1.9}, "heat_carriers_along_the_best_direction": {"median_speed_km_per_s": 1.9, "median_lifetime_ps": 10, "percent_of_heat_capacity_that_carries_half_the_heat": 1.8}, "heat_carriers_along_the_worst_direction": {"median_speed_km_per_s": 1.5, "median_lifetime_ps": 28, "percent_of_heat_capacity_that_carries_half_the_heat": 0.21}, "frequency_below_which_heat_is_carried_cm-1": {"50%": 42, "90%": 92}, "percent_of_heat_by_frequency_cm-1": {"0 to 20": 15, "20 to 40": 32, "40 to 60": 24, "60 to 80": 14, "80 to 100": 7, "100 to 120": 2, "120 to 140": 1, "over 140": 5}, "percent_of_heat_by_branch": {"1": 22, "2": 25, "3": 27, "4": 9, "5": 6, "6": 3, "7 to 27": 8}, "modes_that_carry_the_most_heat": [{"branch": 3, "at": "q = (0, 1/17, 1/9)", "equivalent_wavevectors": 4, "frequency_cm-1": 29, "speed_km_per_s": 3.9, "lifetime_ps": 46, "percent_of_heat": 2.0}, {"branch": 3, "at": "q = (0, 0, 1/9)", "equivalent_wavevectors": 2, "frequency_cm-1": 17, "speed_km_per_s": 4.0, "lifetime_ps": 82, "percent_of_heat": 1.9}, {"branch": 2, "at": "q = (1/3, 0, −1/9)", "equivalent_wavevectors": 2, "frequency_cm-1": 10, "speed_km_per_s": 2.8, "lifetime_ps": 110, "percent_of_heat": 1.7}, {"branch": 3, "at": "q = (1/3, 1/17, 0)", "equivalent_wavevectors": 4, "frequency_cm-1": 34, "speed_km_per_s": 3.9, "lifetime_ps": 35, "percent_of_heat": 1.7}, {"branch": 3, "at": "q = (1/3, 0, 0)", "equivalent_wavevectors": 2, "frequency_cm-1": 26, "speed_km_per_s": 3.9, "lifetime_ps": 52, "percent_of_heat": 1.7}, {"branch": 3, "at": "q = (1/3, 1/17, −1/9)", "equivalent_wavevectors": 4, "frequency_cm-1": 28, "speed_km_per_s": 3.6, "lifetime_ps": 40, "percent_of_heat": 1.7}, {"branch": 3, "at": "q = (0, 1/17, 0)", "equivalent_wavevectors": 2, "frequency_cm-1": 24, "speed_km_per_s": 4.2, "lifetime_ps": 54, "percent_of_heat": 1.6}, {"branch": 2, "at": "q = (0, 0, 1/9)", "equivalent_wavevectors": 2, "frequency_cm-1": 11, "speed_km_per_s": 2.4, "lifetime_ps": 150, "percent_of_heat": 1.3}], "heat_capacity_weighted_anharmonic_linewidth_percent_of_frequency": 1.8, "cubic_forces_at_classical_thermal_displacements_percent_of_harmonic": 20, "four_phonon_percent_of_heat_carrying_phonons_scattering": 10, "tunnelling_percent_of_conductivity": 3}, "ground_state": {"method": "r²SCAN+rVV10", "program": "dft", "energy_above_hull_meV_per_atom": 17, "magnetic_order": "ferromagnetic"}, "notes_on_the_results": {"notes": ["Its phonons live so long that scattering by electrons, which is left out, may well dominate. So the conductivity may be several times too high, and fall too fast with temperature.", "The direction of the lowest principal value lies 34° from c.", "In r²SCAN+rVV10 the crystal has no gap, or one of under 0.1 eV. Heat that electrons carry, which is most of a good metal's, is left out, and so is their scattering of phonons. In our test, InAs, InSb and black phosphorus, whose calculated gaps are under 0.1 eV, came within 13% of their measured conductivities. Cu, TiC and θ-TaN came within 15% of the lattice's part in published calculations that have that scattering, but W was 4 times as high. Al was about 2 to 3.5 times as high as published even without it. TiN, HfN, TaC and NbC, which were checked for their high values, were 4 to 9 times as high as published lattice parts.", "The conductivity would be 13% higher without four-phonon scattering, and 8% lower in the relaxation-time approximation.", "Our own correction for the longest sound waves, which phono3py's mesh samples poorly, gives 9% of the conductivity.", "The grains' walls are taken to scatter every phonon. The conductivity in grains includes 0.14 W/(m K) of tunnelling, which was calculated again with the walls' scattering added to the modes' widths. The values by axis within one grain include tunnelling.", "By the fitted force constants, the lowest optical mode at Γ is 69 cm⁻¹, with 72% of its kinetic energy on Se (37% on Se3 and 20% on Se2) and 20% on V; and the lowest mode of the waves that double the cell, at q = (1, 0, 1/2), is 15 cm⁻¹, with 75% of its kinetic energy on Se (28% on Se1 and 25% on Se2) and 18% on Mn. Under 40 cm⁻¹ the fit can be off by tens of cm⁻¹, and can hide a weak instability. A mode can be low because its atoms are heavy, so these shares needn't show which atom is held most loosely.", "A separate calculation of its harmonic spectrum, by frozen waves, found no imaginary mode at its own wavevectors."]}, "run_times": {"this_property": ["Drawing of randomly displaced supercells: 1 s on 4 vCPUs (AMD EPYC).", "r²SCAN+rVV10 single point, 162 runs (spin-polarised): from 22 s (27 atoms, 3×3×3 k-mesh) to 3.5 min (45 atoms, 48 k-points) on 16 vCPUs (AMD EPYC), summing to 2.8 h.", "phono3py and FourPhonon, phonon Boltzmann transport with three-phonon scattering and randomly sampled four-phonon processes, after a fit of force constants to given forces (9 atoms, 918 three-phonon q-points): 5.9 min on 16 vCPUs (AMD EPYC).", "Together these used 47 vCPU-hours."]}}